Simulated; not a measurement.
{"formula": "Pd6Au5Ge", "space_group": "Immm", "property": "electric field gradients and quadrupole couplings", "method": {"name": "r²SCAN", "program": "our DFT code", "known_error": "These runs use's own PAW data, which differ from the ground state's."}, "notes": ["The gradients are for atoms at rest. Vzz is the tensor's principal value of largest size. A coupling is the size of eQVzz/h, for the isotope's tabulated quadrupole moment Q (Stone, IAEA, INDC(NDS)-0833, 2021). A site's number counts its element's sites in the structure's order.", "Spin–orbit coupling is left out, which can move the gradients at and beside Au. In our tests it moved some heavy elements' by next to nothing, and Bi's in Bi₂Se₃ by over half."], "caution": "Some of these results are doubtful; see the notes after them.", "structure": {"cell": {"a": 4.35, "b": 6.964, "c": 12.706}, "sites": [["Pd", "4g", 0, 0.2905, 0], ["Pd", "8l", 0, 0.2249, 0.3461], ["Au", "2b", 0, 0.5, 0.5], ["Au", "4i", 0, 0, 0.1563], ["Au", "4j", 0.5, 0, 0.3087], ["Ge", "2c", 0.5, 0.5, 0]], "relaxed_in": "r²SCAN", "starting_structure": "a calculated one from the Alexandria database"}, "values": {"sites": {"Pd1": {"Vzz_1e21_V_per_m2": -3.85, "asymmetry": 0.54, "isotope": "105Pd", "quadrupole_coupling_size_MHz": 61.5, "highest_NQR_line_MHz": 17.5}, "Pd2": {"Vzz_1e21_V_per_m2": 4.77, "asymmetry": 0.13, "isotope": "105Pd", "quadrupole_coupling_size_MHz": 76.1, "highest_NQR_line_MHz": 22.7}, "Au1": {"Vzz_1e21_V_per_m2": -4.98, "asymmetry": 0.09, "Vzz_axis": "along c", "isotope": "197Au", "quadrupole_coupling_size_MHz": 65.9, "highest_NQR_line_MHz": 33.0}, "Au2": {"Vzz_1e21_V_per_m2": 3.56, "asymmetry": 0.03, "Vzz_axis": "along b", "isotope": "197Au", "quadrupole_coupling_size_MHz": 47.1, "highest_NQR_line_MHz": 23.6}, "Au3": {"Vzz_1e21_V_per_m2": -6.66, "asymmetry": 0.28, "Vzz_axis": "along a", "isotope": "197Au", "quadrupole_coupling_size_MHz": 88.1, "highest_NQR_line_MHz": 44.6}, "Ge": {"Vzz_1e21_V_per_m2": 4.8, "asymmetry": 0.09, "isotope": "73Ge", "quadrupole_coupling_size_MHz": 22.7, "highest_NQR_line_MHz": 3.79}}}, "ground_state": {"method": "r²SCAN", "program": "our DFT code", "energy_above_hull_meV_per_atom": 0, "magnetic_order": "none"}, "notes_on_the_results": {"notes": ["By Löwdin's projections in our DFT code, Au1's d orbitals hold 9.75 electrons, and dxy + dx²−y² − (dxz + dyz)/2 − dz² is 0.00, with z along the axis of Vzz; Au2's d orbitals hold 9.76 electrons, and dxy + dx²−y² − (dxz + dyz)/2 − dz² is −0.01, with z along the axis of Vzz; Au3's d orbitals hold 9.74 electrons, and dxy + dx²−y² − (dxz + dyz)/2 − dz² is +0.01, with z along the axis of Vzz. These counts move charge from anions to cations, so they compare only between sites with like neighbours, and to about 0.03 electron. A positive imbalance makes Vzz more positive, but uneven p orbitals, which aren't counted, often outweigh it.", "The gradient at Pd1 and Pd2 is what is left of large parts that cancel. In our repeats of gradients over 0.3 × 10²¹ V/m² that passed our other checks, our DFT code's and VASP's sizes differed by over a quarter at 3 of 36 sites of Pd.", "The gradient at Au1, Au2 and Au3 is less sure than the known error says. Those of linear gold(I) were 11 to 38% too small, and those of square-planar gold(III) up to 1.9 mm/s off, most of all where the measured one is near zero.", "At Pd1, Pd2 and Ge, a coarser mesh of k-points may change the gradient by up to a quarter, or by 0.04 × 10²¹ V/m² where it is small."]}, "run_times": {"this_property": ["Our DFT code, r²SCAN single point with electric field gradients (12 atoms, 1,080 k-points): 3.0 min on 4 vCPUs (Intel Xeon).", "Our DFT code, r²SCAN single point with electric field gradients on a coarser k-mesh as a check (12 atoms, 480 k-points): 73 s on 4 vCPUs (Intel Xeon).", "Our DFT code, r²SCAN single point (12 atoms, 480 k-points): 17 s on 16 vCPUs (AMD EPYC).", "Together these used 21 vCPU-minutes."]}}